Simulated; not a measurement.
{"formula": "C22H40N14S4", "space_group": "P-1", "property": "band gap", "method": {"name": "HSE06, without phonons or spin–orbit coupling, but for the values that name the coupling", "program": "dft", "known_error": ""}, "notes": ["Coordinates of k are in the reciprocal axes of the conventional cell."], "values": {"band_gap_eV": 3.87, "gap_type": "indirect, but nearly direct", "valence_top_at": "zone-boundary point k = (0, 0.5, 0)", "conduction_bottom_at": "zone-boundary point k = (0, 0.5, 0.5)", "least_direct_gap_eV": 3.89, "least_direct_gap_at": "zone-boundary point k = (0, 0.5, 0.5)", "band_gap_with_spin_orbit_eV": 3.87}, "structure": {"cell": {"a": 7.701, "b": 9.039, "c": 11.018, "alpha": 89.23, "beta": 82.3, "gamma": 86.54}, "sites": [["C", "2i", 0.014, 0.2048, 0.1172], ["C", "2i", 0.0441, 0.8909, 0.6649], ["C", "2i", 0.0448, 0.5608, 0.2846], ["C", "2i", 0.0459, 0.0995, 0.2066], ["C", "2i", 0.214, 0.0839, 0.9749], ["C", "2i", 0.2422, 0.9769, 0.064], ["C", "2i", 0.3133, 0.0738, 0.8493], ["C", "2i", 0.3478, 0.7613, 0.395], ["C", "2i", 0.4232, 0.5698, 0.8007], ["C", "2i", 0.4276, 0.8862, 0.45], ["C", "2i", 0.4218, 0.0295, 0.4015], ["H", "2i", 0.0225, 0.6712, 0.1221], ["H", "2i", 0.0443, 0.1465, 0.3969], ["H", "2i", 0.0822, 0.7029, 0.8615], ["H", "2i", 0.0842, 1.0003, 0.6329], ["H", "2i", 0.1107, 0.4277, 0.4251], ["H", "2i", 0.1583, 0.8129, 0.6582], ["H", "2i", 0.1909, 0.5307, 0.1179], ["H", "2i", 0.2332, 0.3913, 0.281], ["H", "2i", 0.2325, 0.1164, 0.7811], ["H", "2i", 0.2463, 0.7148, 0.4611], ["H", "2i", 0.2799, 0.387, 0.8107], ["H", "2i", 0.2866, 0.7982, 0.3153], ["H", "2i", 0.3325, 0.8814, 0.0399], ["H", "2i", 0.3198, 0.5303, 0.6447], ["H", "2i", 0.3611, 0.9597, 0.8284], ["H", "2i", 0.3596, 0.0536, 0.3201], ["H", "2i", 0.3811, 0.4213, 0.9409], ["H", "2i", 0.4284, 0.1405, 0.8424], ["H", "2i", 0.4474, 0.672, 0.3691], ["H", "2i", 0.45, 0.6869, 0.6387], ["N", "2i", 0.0898, 0.5909, 0.1659], ["N", "2i", 0.0964, 0.1977, 0.0027], ["N", "2i", 0.1336, 0.4498, 0.3337], ["N", "2i", 0.1603, 0.9838, 0.1777], ["N", "2i", 0.3475, 0.4545, 0.858], ["N", "2i", 0.3969, 0.5973, 0.6854], ["N", "2i", 0.493, 0.1411, 0.4504], ["S", "2i", 0.123, 0.3392, 0.6294], ["S", "2i", 0.4512, 0.3189, 0.1267]], "relaxed_in": "r²SCAN+rVV10", "starting_structure": "a measured one from the Crystallography Open Database"}, "ground_state": {"method": "r²SCAN+rVV10", "program": "dft", "energy_above_hull_meV_per_atom": 122, "band_gap_eV": 2.9, "magnetic_order": "none"}, "notes_on_the_results": {"notes": ["At their nearest, the two edges' k-points lie 0.29 Å⁻¹ apart.", "Spin–orbit coupling doesn't change the gap in r²SCAN on this structure, and so is taken not to change HSE06's."]}, "run_times": {"this_property": ["HSE06 single point with band energies (80 atoms, 12 k-points, bands at 7 k-points): 57 s on 32 vCPUs (Intel Xeon).", "r²SCAN single point, 2 runs (80 atoms): 11 s (12 k-points) and 39 s (60 k-points) on 16 vCPUs (Intel Xeon).", "r²SCAN single point with band energies, 3 runs (80 atoms, 12 k-points): from 21 s (bands at 65 k-points) to 28 s (bands at 16 k-points) on 16 vCPUs, summing to 70 s.", "r²SCAN+SOC single point with band energies (80 atoms, 12 k-points, with a search for the band edges over many further k-points): 52 s on 16 vCPUs (Intel Xeon).", "Together these used 76 vCPU-minutes.", "Of these, the runs added for a study of the band edges with spin–orbit coupling (methods run: r²SCAN, r²SCAN+SOC) used 46 vCPU-minutes.", "A calculation may also rest on runs that weren't added for it."]}}